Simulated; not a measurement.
{"formula": "Zn", "space_group": "P6_3/mmc", "property": "sound speeds, the Debye temperature, and rough estimates of the thermal conductivity", "method": {"name": "Christoffel's equation for sound, starting from the crystal as relaxed in PBE+D3", "program": "dft", "run_in": "PBE+D3", "by_quantity": ["Debye temperature, longitudinal speed of sound, transverse speed of sound: PBE+D3, from the elastic constants"], "in_general": "The elastic constants, from strained cells in the ground state's own method, give the speeds and the Debye temperature. Cahill's model gives the conductivity of a glass, and Slack's formula a rough one for the crystal, with no scattering calculated and the anharmonicity guessed from Poisson's ratio. In our test on 51 measured crystals, with r²SCAN's elastic constants, Slack's was typically off by a factor of 2.6, either way. The ground state's own program gives the stresses. Our own scripts fit the elastic constants to them, and apply the published formulas."}, "structure": {"cell": {"a": 2.625, "c": 4.759}, "sites": [["Zn", "2c", "1/3", "2/3", 0.25]], "relaxed_in": "PBE+D3", "starting_structure": "a measured one from the Crystallography Open Database"}, "values": {"longitudinal_sound_speed_of_a_polycrystal_in_km/s": 4.35, "shear_sound_speed_of_a_polycrystal_in_km/s": 2.44, "Debye_mean_of_the_sound_speeds_in_km/s": 2.66, "highest_sound_speed_in_any_direction_in_km/s": 4.98, "lowest_sound_speed_in_any_direction_in_km/s": 1.93, "acoustic_impedance_of_a_polycrystal_in_MRayl": 33.2, "Debye_temperature_from_the_elastic_constants_in_K": 327, "least_lattice_thermal_conductivity_at_300_K_by_Cahill's_model_in_W/(m_K)": 0.81, "lattice_thermal_conductivity_at_300_K_by_Slack's_formula_in_W/(m_K)": null}, "notes_on_the_results": {"notes": ["Sound, from the elastic constants by the DFT code's PBE+D3: in a polycrystal 4.35 km/s lengthwise and 2.44 in shear, from a bulk modulus of 83.7 GPa, a shear modulus of 45.6 GPa and a density of 7.65 g/cm³. Its acoustic impedance is 33.2 MRayl.", "The three waves' speeds in km/s are 4.98, 2.99 and 2.40 along a; 3.24, 2.40 and 2.40 along c. Over all directions they range from 1.93 to 4.98.", "Debye temperature: 327 K, from a mean speed of 2.66 km/s, which is over the single crystal's directions and weights the slowest waves most.", "Cahill's model gives 0.81 W/(m K) at 300 K for the conductivity that its lattice would have as a glass, which is roughly the least that it could have.", "In PBE+D3 it is a metal, whose electrons carry and scatter heat, so Slack's estimate is left out."]}, "run_times": {"this_calculation": ["PBE+D3 relaxation in a fixed cell for the elastic constants, 2 runs (2 atoms, 16,337 k-points, 1 step): 3 to 4 s each on 4 vCPUs (AMD EPYC).", "PBE+D3 relaxation in a fixed cell for the elastic constants, 2 runs (2 atoms, 16,337 k-points): 5 s (1 step) and 15 s (3 steps) on 16 vCPUs (AMD EPYC).", "Together these used 5.8 vCPU-minutes."]}}